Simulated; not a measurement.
{"series": "Loss of NHtBu from Zn(NHtBu)Z as a radical, in the gas", "what_changes": "the ligand Z, which stays", "about": "These values are gathered from the members' own records, and the series may have further members that aren't given here. A pair of members is compared in the methods that have both. The methods disagree on it if two put it in opposite orders, each by more than any stated margin, and it's otherwise too close to tell if one is within that margin. Signs are counted likewise. A percentage is null where the mean size is within the margin. Agreement between methods doesn't show that they're right.", "quantities": [{"quantity": "the reaction's enthalpy at 298 K, in kJ/mol", "methods_and_checks": ["Single points, in Gaussian bases, on PBE0-D3(BJ) structures, with shared vibrational and spin–orbit terms. CCSD(T) is in a triple-zeta basis, with MP2's correction to quadruple zeta. A member may never have been made. The check that follows covers only the members that are marked as within it. On 36 measured main-group bond enthalpies (nearly all to H, halogens or alkyls, and none of them to Ga or In), ωB97M-V is off by a mean of 10 kJ/mol (3.1%), and passes the marks that were set beforehand."], "members": [{"member": "ZnH(NHtBu) (Z = H)", "ωB97M-V": 329.5, "PBE0-D3(BJ)": 313.3, "r²SCAN-D4": 311.0, "ωB97M(2)": 340.4, "CCSD(T)": 352.1}, {"member": "ZnMe(NHtBu) (Z = Me)", "ωB97M-V": 327.9, "PBE0-D3(BJ)": 311.8, "r²SCAN-D4": 308.8, "ωB97M(2)": 338.9, "CCSD(T)": 347.6}, {"member": "ZnCl(NHtBu) (Z = Cl)", "ωB97M-V": 317.6, "PBE0-D3(BJ)": 302.3, "r²SCAN-D4": 299.2, "ωB97M(2)": 327.1, "CCSD(T)": 339.7}, {"member": "Zn(NHtBu)2 (Z = NHtBu, tert-butylamido)", "ωB97M-V": 332.6, "PBE0-D3(BJ)": 315.4, "r²SCAN-D4": 308.9, "ωB97M(2)": 340.1, "CCSD(T)": 348.9}], "agreement": {"margin": 4.0, "all methods": {"on_each_member's_sign": {"agree": 4, "disagree": 0}, "on_each_pair's_order": {"agree": 3, "disagree": 0, "too_close_to_tell": 3}}, "PBE0-D3(BJ) against ωB97M-V": {"on_each_member's_sign": {"agree": 4, "disagree": 0}, "on_each_pair's_order": {"agree": 3, "disagree": 0, "too_close_to_tell": 3}, "mean_difference": -16.2, "mean_absolute_difference_as_percent_of_the_mean_size": 5.0, "mean_absolute_difference_in_changes_between_members_as_percent_of_their_mean_size": 12.4}, "r²SCAN-D4 against ωB97M-V": {"on_each_member's_sign": {"agree": 4, "disagree": 0}, "on_each_pair's_order": {"agree": 3, "disagree": 0, "too_close_to_tell": 3}, "mean_difference": -19.9, "mean_absolute_difference_as_percent_of_the_mean_size": 6.1, "mean_absolute_difference_in_changes_between_members_as_percent_of_their_mean_size": 35.4}, "ωB97M(2) against ωB97M-V": {"on_each_member's_sign": {"agree": 4, "disagree": 0}, "on_each_pair's_order": {"agree": 3, "disagree": 0, "too_close_to_tell": 3}, "mean_difference": 9.72, "mean_absolute_difference_as_percent_of_the_mean_size": 3.0, "mean_absolute_difference_in_changes_between_members_as_percent_of_their_mean_size": 25.5}, "CCSD(T) against ωB97M-V": {"on_each_member's_sign": {"agree": 4, "disagree": 0}, "on_each_pair's_order": {"agree": 3, "disagree": 0, "too_close_to_tell": 3}, "mean_difference": 20.2, "mean_absolute_difference_as_percent_of_the_mean_size": 6.2, "mean_absolute_difference_in_changes_between_members_as_percent_of_their_mean_size": 45.7}}}, {"quantity": "the length of the bond that breaks, in Å", "methods_and_checks": ["Relaxed in PBE0-D3(BJ), in the DFT code. On 33 measured gas-phase bond lengths, PBE0-D3(BJ) is off by a mean of 0.009 Å (0.5%), and passes the marks that were set beforehand."], "members": [{"member": "ZnH(NHtBu) (Z = H)", "PBE0-D3(BJ)": 1.801}, {"member": "ZnMe(NHtBu) (Z = Me)", "PBE0-D3(BJ)": 1.804}, {"member": "ZnCl(NHtBu) (Z = Cl)", "PBE0-D3(BJ)": 1.796}, {"member": "Zn(NHtBu)2 (Z = NHtBu, tert-butylamido)", "PBE0-D3(BJ)": 1.796}]}]}